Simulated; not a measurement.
{"formula": "CaAuZnAl2", "space_group": "Imm2", "property": "electric field gradients and quadrupole couplings", "method": {"name": "r²SCAN", "program": "dft", "known_error": "These runs use's own PAW data, which differ from the ground state's."}, "notes": ["The gradients are for atoms at rest. Vzz is the tensor's principal value of largest size. A coupling is the size of eQVzz/h, for the isotope's tabulated quadrupole moment Q (Stone, IAEA, INDC(NDS)-0833, 2021). A site's number counts its element's sites in the structure's order.", "Spin–orbit coupling is left out, which can move the gradients at and beside Au. In our tests it moved some heavy elements' by next to nothing, and Bi's in Bi₂Se₃ by over half.", "At Ca, Zn, Al1 and Al2, a coarser mesh of k-points may change the gradient by up to a quarter, or by 0.04 × 10²¹ V/m² where it is small."], "caution": "Some of these results are doubtful; see the notes after them.", "values": {"sites": {"Ca": {"Vzz_1e21_V_per_m2": 1.98, "asymmetry": 0.04, "isotope": "43Ca", "quadrupole_coupling_size_MHz": 1.95, "highest_NQR_line_MHz": 0.418}, "Au": {"Vzz_1e21_V_per_m2": -10.5, "asymmetry": 0.57, "Vzz_axis": "along c (towards a neighbouring Al)", "isotope": "197Au", "quadrupole_coupling_size_MHz": 139, "highest_NQR_line_MHz": 73.1}, "Zn": {"Vzz_1e21_V_per_m2": -0.86, "asymmetry": 0.61, "isotope": "67Zn", "quadrupole_coupling_size_MHz": 2.55, "highest_NQR_line_MHz": 0.719}, "Al1": {"Vzz_1e21_V_per_m2": -0.89, "asymmetry": 0.56, "isotope": "27Al", "quadrupole_coupling_size_MHz": 3.14, "highest_NQR_line_MHz": 0.894}, "Al2": {"Vzz_1e21_V_per_m2": -0.92, "asymmetry": 0.23, "isotope": "27Al", "quadrupole_coupling_size_MHz": 3.25, "highest_NQR_line_MHz": 0.964}}}, "structure": {"cell": {"a": 4.178, "b": 4.226, "c": 11.283}, "sites": [["Ca", "2a", 0, 0, 0], ["Au", "2a", 0, 0, 0.3931], ["Zn", "2b", 0, 0.5, 0.2493], ["Al", "2a", 0, 0, 0.6148], ["Al", "2b", 0, 0.5, 0.7573]], "relaxed_in": "r²SCAN", "starting_structure": "a calculated one from the Alexandria database"}, "ground_state": {"method": "r²SCAN", "program": "dft", "energy_above_hull_meV_per_atom": 57, "magnetic_order": "none"}, "notes_on_the_results": {"notes": ["At Au, a coarser mesh of k-points changes the gradient by 10%.", "By Löwdin's projections in the DFT code, Au's d orbitals hold 9.63 electrons, and dxy + dx²−y² − (dxz + dyz)/2 − dz² is +0.03, with z along the axis of Vzz. These counts move charge from anions to cations, so they compare only between sites with like neighbours, and to about 0.03 electron. A positive imbalance makes Vzz more positive, but uneven p orbitals, which aren't counted, often outweigh it.", "The gradient at Au is less sure than the known error says. Those of linear gold(I) were 11 to 38% too small, and those of square-planar gold(III) up to 1.9 mm/s off, most of all where the measured one is near zero."]}, "run_times": {"this_property": ["r²SCAN single point with electric field gradients (5 atoms, 4,000 k-points): 1.9 min on 4 vCPUs (Intel Xeon).", "r²SCAN single point with electric field gradients on a coarser k-mesh as a check (5 atoms, 1,944 k-points): 22 s on 4 vCPUs (Intel Xeon).", "r²SCAN single point (5 atoms, 864 k-points): 30 s on 4 vCPUs (Intel Xeon).", "Together these used 11 vCPU-minutes."]}}